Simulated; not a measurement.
{"formula": "CH4LiN3", "space_group": "P2_1/c", "property": "effective masses", "method": {"name": "r²SCAN+rVV10 without spin–orbit coupling or phonons, as the bare bands' conductivity masses, averaged over each edge's carriers at 300 K", "program": "The DFT code and BoltzTraP2 26.3.1", "known_error": "We have no test on bands as narrow as its holes', whose masses depend strongly on the functional, and whose real carriers often hop as small polarons, while in our tests the electrons' masses of 12 semiconductors were 8% off HSE06's."}, "notes": ["The layers lie in the bc plane.", "A carrier's mass is the harmonic mean over directions.", "The distance to the next band is the least at one k-point, among the states within 0.1 eV of the edge.", "Coordinates of k are in the reciprocal axes of the conventional cell.", "The remaining notes are on the crystal's structure and ground state.", "The gap in r²SCAN+rVV10 is typically 20 to 30% too narrow, by our tests."], "structure": {"cell": {"a": 7.145, "b": 4.473, "c": 8.98, "beta": 102.9}, "sites": [["Li", "4e", 0.1498, 0.1202, 0.4806], ["C", "4e", 0.2502, 0.6297, 0.699], ["N", "4e", 0.1184, 0.6593, 0.1554], ["N", "4e", 0.3136, 0.0131, 0.0803], ["N", "4e", 0.3194, 0.5487, 0.8437], ["H", "4e", 0.0889, 0.565, 0.251], ["H", "4e", 0.3163, 0.631, 0.4912], ["H", "4e", 0.4244, 0.1075, 0.3493], ["H", "4e", 0.4389, 0.1284, 0.1151]], "relaxed_in": "r²SCAN+rVV10", "starting_structure": "a measured one from the Crystallography Open Database"}, "values": {"electron_mass_mₑ": 0.93, "electron_masses_by_direction_mₑ": {"along b": 0.71, "at 10° from c": 0.76, "at 10° from the normal to the bc plane": 2.0}, "electron_mass_within_layers_mₑ": 0.74, "electron_density_of_states_mass_mₑ": 0.98, "effective_density_of_conduction_states_at_300_K_per_cm3": 2.4e+19, "conduction_bottom_at": "Γ", "distance_to_the_next_conduction_band_eV": 0.47, "hole_mass_mₑ": 6.9, "hole_masses_by_direction_mₑ": {"along b": 4.3, "along a": 5.9, "normal to the ab plane": 28}, "hole_mass_within_layers_mₑ": 7.3, "hole_density_of_states_mass_mₑ": 11, "effective_density_of_valence_states_at_300_K_per_cm3": 8.6e+20, "valence_top_at": "near k = (0, 0.34, 0)", "distance_to_the_next_valence_band_eV": 0.0}, "ground_state": {"method": "r²SCAN+rVV10", "program": "dft", "energy_above_hull_meV_per_atom": 10, "magnetic_order": "none"}, "run_times": {"this_property": ["r²SCAN+rVV10 single point with band energies, 7 runs (36 atoms, 36 k-points): from 6 s (bands at 1 k-point) to 16 s (bands at 320 k-points) on 16 vCPUs (AMD EPYC), summing to 78 s.", "BoltzTraP2, band interpolation and Boltzmann transport (36 atoms, 6 bands, 599 irreducible k-points): 27 s on 4 vCPUs (AMD EPYC).", "Together these used 23 vCPU-minutes."]}}